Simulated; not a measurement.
{"formula": "YB", "space_group": "P4/mmm", "property": "plasma frequency and Fermi velocity", "method": {"name": "r²SCAN", "program": "The DFT code and BoltzTraP2 26.3.1", "known_error": "In our tests on 28 metals, its plasma frequencies missed the measured ones by 13% in the median and were mostly too high, most of all in the magnets Fe and FeSn, at 1.7 and 2.6 times the measured."}, "notes": ["BoltzTraP2 interpolated the bands from 504 irreducible k-points. The sums over the Fermi surface are at 300 K, without spin–orbit coupling. The plasma frequency is Drude's, unscreened. All electrons are taken to have one mean free path λ, which isn't calculated. Correlations that make electrons heavier are left out.", "These are the figures of the magnetic order that is given, and can change much with that order.", "The remaining notes are on the crystal's structure and ground state.", "r²SCAN can give a metal moments that are too large, or that the real one lacks, and can choose the wrong order."], "structure": {"cell": {"a": 9.51, "c": 3.273}, "sites": [["Y", "4j", 0.332, 0.332, 0], ["Y", "4m", 0.2932, 0, 0.5], ["B", "4n", 0.0952, 0.5, 0], ["B", "4o", 0.1792, 0.5, 0.5]], "relaxed_in": "r²SCAN", "starting_structure": "a calculated one from the Alexandria database"}, "values": {"plasma_frequency_eV": 2.21, "rms_fermi_velocity_1e5_m_per_s": 3.22, "resistivity_times_mean_free_path_1e-16_ohm_m2": 34.6, "lowest_plasma_frequency_eV": 1.68, "highest_plasma_frequency_eV": 3.01, "resistivity_times_mean_free_path_along_best_axis_1e-16_ohm_m2": 20.4, "resistivity_times_mean_free_path_along_worst_axis_1e-16_ohm_m2": 53.0, "spin_polarisation_of_current_percent": 4}, "ground_state": {"method": "r²SCAN", "program": "dft", "energy_above_hull_meV_per_atom": 97, "magnetic_order": "ferromagnetic"}, "notes_on_the_results": {"notes": ["The plasma frequency is 1.68 eV in the ab plane and 3.01 along c, with a root mean square of 2.21.", "The resistivity times λ is 53.0 × 10⁻¹⁶ Ω m² in the ab plane and 20.4 along c, with a harmonic mean of 34.6.", "The mean plasma frequency is 1.60 eV for the majority spin and 1.53 eV for the minority spin, which add in squares. In these sums the two spins have 0.17 and 0.17 states per eV and atom, with root-mean-square velocities of 3.29 and 3.15 × 10⁵ m/s. With one relaxation time, the current's spin polarisation is 4%, in favour of the majority spin.", "The remaining notes are on the crystal's structure and ground state.", "Another structure of this formula, one from Alexandria in space group Cmcm, lies 79 meV per atom below the crystal."]}, "run_times": {"this_property": ["r²SCAN single point with band energies, 7 runs (16 atoms, 288 k-points, spin-polarised): from 21 s (bands at 40 k-points) to 39 s (bands at 504 k-points) on 16 vCPUs (AMD EPYC), summing to 3.7 min.", "BoltzTraP2, band interpolation and Boltzmann transport, 4 runs (16 atoms, 17 bands): from 3 s (200 irreducible k-points) to 6 s (504 irreducible k-points) on 4 vCPUs (AMD EPYC), summing to 19 s.", "Together these used 60 vCPU-minutes."]}}